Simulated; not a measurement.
{"formula": "Na3TbAc2S6", "space_group": "C2/m", "property": "effective masses", "method": {"name": "r²SCAN+rVV10 without spin–orbit coupling or phonons, as the bare bands' conductivity masses, averaged over each edge's carriers at 300 K", "program": "Our DFT code and BoltzTraP2 26.3.1", "known_error": "We have no test with 4f electrons in the core, and in our tests against HSE06 with spin–orbit coupling, r²SCAN's mean masses were 8% off for the electrons of 12 semiconductors and 13% off for the holes of nine, which were mostly too light."}, "notes": ["A carrier's mass is the harmonic mean over directions.", "The distance to the next band is the least at one k-point, among the states within 0.1 eV of the edge.", "Spin–orbit coupling on its heavy atoms can change the masses markedly.", "Real 4f levels, which are left out, can lie within the gap, and then take the place of a band edge.", "Coordinates of k are in the reciprocal axes of the conventional cell.", "The remaining notes are on the crystal's structure and ground state.", "Tb is calculated as trivalent, with its 4f electrons held in the core, so their moment and levels are left out. Its PAW file is pslibrary's, regenerated with an added f projector that was set by agreement with VASP.", "The gap in r²SCAN+rVV10 is usually too narrow, but the 4f levels that are left out, above all Pr's and Tb's, can really lie inside a wide gap, and make the real one narrower still.", "The ground state's values with spin–orbit coupling are our DFT code's without it, plus the changes that VASP finds in r²SCAN, since our DFT code can't add it with our PAW files that hold 4f electrons in the core."], "structure": {"cell": {"a": 18.036, "b": 4.211, "c": 8.216, "beta": 100.61}, "sites": [["Na", "2a", 0, 0, 0], ["Na", "4i", 0.3392, 0, 0.6727], ["Tb", "2c", 0, 0, 0.5], ["Ac", "4i", 0.3346, 0, 0.1769], ["S", "4i", 0.1567, 0, 0.569], ["S", "4i", 0.1664, 0, 0.0794], ["S", "4i", 0.5, 0, 0.2727]], "relaxed_in": "r²SCAN+rVV10", "starting_structure": "a calculated one from the Alexandria database"}, "values": {"electron_mass_mₑ": 0.59, "electron_masses_by_direction_mₑ": {"along b": 0.46, "at 4° from c": 0.54, "at 4° from the normal to the bc plane": 0.92}, "electron_density_of_states_mass_mₑ": 0.88, "effective_density_of_conduction_states_at_300_K_per_cm3": 2.1e+19, "conduction_bottom_at": "zone-boundary point k = (1, 0, 0)", "distance_to_the_next_conduction_band_eV": 0.48, "hole_mass_mₑ": 2.1, "hole_masses_by_direction_mₑ": {"at 25° from c": 1.4, "along b": 2.6, "at 10° from [101]": 3.1}, "hole_density_of_states_mass_mₑ": 4.7, "effective_density_of_valence_states_at_300_K_per_cm3": 2.6e+20, "valence_top_at": "near k = (0.07, 0.13, 0.01)", "distance_to_the_next_valence_band_eV": 0.03}, "ground_state": {"method": "r²SCAN+rVV10", "program": "our DFT code", "energy_above_hull_meV_per_atom": 24, "magnetic_order_without_4f_moments": "none"}, "run_times": {"this_property": ["Our DFT code, r²SCAN+rVV10 single point with band energies, 5 runs (12 atoms, 36 k-points): from 9 s (bands at 58 k-points) to 20 s (bands at 259 k-points) on 16 vCPUs (AMD EPYC), summing to 81 s.", "Our DFT code, r²SCAN+rVV10 single point with band energies (12 atoms, 36 k-points, bands at 1 k-point): 16 s on 4 vCPUs (AMD EPYC).", "BoltzTraP2, band interpolation and Boltzmann transport (12 atoms, 8 bands, 559 irreducible k-points): 6 s on 4 vCPUs (AMD EPYC).", "Together these used 23 vCPU-minutes."]}}